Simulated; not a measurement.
{"formula": "LiTa3O8", "space_group": "C2/c", "property": "point defect", "of": {"defect": "N on O's site", "site": ["O", "8f", 0.1167, 0.1969, 0.6048]}, "method": {"name": "HSE06 supercell at one k-point, with the atoms held where r²SCAN left them after a search in PBEsol, and corrected for its size", "program": "VASP 6.6.1, with our DFT code for the band gap and the permittivities, and pydefect 0.10.1 for the correction"}, "notes": ["Only the nearest neighbours are listed, so longer bonds may be left out.", "In such a compound of Ta, HSE06's gap may be too wide as well as too narrow, and the levels' depths err with it.", "The remaining notes are on the crystal's structure and ground state.", "In a wide-gap oxide of Ti, V, Nb, Ta, Mo or W, the gap in r²SCAN is typically 0 to 15% below the measured edge of absorption, by our tests."], "caution": "Some of these results are doubtful; see the notes after them.", "values": {"host_band_gap_eV": 4.94, "stable_charges": null, "transition_levels": [{"charges": "+3/+2", "above_valence_band_eV": 1.67, "below_conduction_band_eV": 3.27}, {"charges": "+2/-1", "above_valence_band_eV": null, "below_conduction_band_eV": null}]}, "structure": {"cell": {"a": 9.429, "b": 11.566, "c": 5.045, "beta": 90.94}, "sites": [["Li", "4e", 0, 0.1572, 0.25], ["Ta", "4e", 0, 0.6692, 0.25], ["Ta", "8f", 0.2406, 0.0868, 0.7463], ["O", "8f", 0.1166, 0.3219, 0.0754], ["O", "8f", 0.1167, 0.1969, 0.6048], ["O", "8f", 0.1325, 0.4365, 0.5817], ["O", "8f", 0.1461, 0.0491, 0.064]], "relaxed_in": "r²SCAN", "starting_structure": "a measured one from the Crystallography Open Database"}, "ground_state": {"method": "r²SCAN", "program": "our DFT code", "energy_above_hull_meV_per_atom": 0, "magnetic_order": "none"}, "notes_on_the_results": {"notes": ["Charges from +3 to −1 were calculated, in a supercell of 96 atoms whose images lie 10.1 Å apart. There, at one mean-value k-point, away from Γ, VASP relaxed 17 defect structures with PBEsol, and then, with r²SCAN, the best at each charge that the defect held. A relaxation stops, often at its first step in the second functional, once it is predicted to gain under 4 meV more in the first or 8 meV in the second, and that gain is counted. One that runs out of steps may have up to 50 meV left. The size correction (after Kumagai and Oba) uses a static permittivity of 24 to 30 by axis. Of three sites it is on the one that is lowest at a charge of −1, by 0.19 and 0.22 eV in PBEsol. Its other charges were started only there, and on another site its levels may differ. Of the four sites that O has, only three were calculated.", "VASP then ran HSE06 on five of the defect's structures and on the perfect cell, with the atoms held. Those are the states that were stable in r²SCAN or might become so, and the hybrid hasn't tested any other charge. The valence-band top is the perfect cell's highest level, moved by r²SCAN's step from its k-point to the true top, and the gap of 4.9 eV is HSE06's by our DFT code. These values leave out spin–orbit coupling, which narrows the ground state's gap by 0.03 eV.", "The study in r²SCAN has these doubts. The closed shell at a charge of +1 came out unstable beside a stable open one, from whose structure it wasn't started. So a lower form or spin of it may have been missed, and its energy and levels aren't settled. The hybrid ran only on its structures, so a level beside a charge of +1 isn't settled here either.", "As the Fermi level rises through the gap, the defect's charge seems to go from +3 to +2, then −1. (+3/+2) lies 1.67 eV above the valence-band top and 3.27 eV below the conduction-band bottom. (+2/−1) isn't settled, and came out 1.98 eV above the valence-band top and 2.96 eV below the conduction-band bottom. It takes more than one electron at once (negative U), and there the charge +1 lies 0.24 eV higher and 0 lies 0.11 eV higher.", "Counting from the valence-band top, the study from r²SCAN's energies, in the same gap, has (+3/+2) at 1.55 eV; (+2/−1) at 1.87 eV. Not all of that study's levels are settled.", "At a charge of −1, it has 2 Ta at 1.86 to 1.92 Å and 1 Li at 2.09 Å, where O had 2 Ta at 1.86 to 2.04 Å and 1 Li at 2.14 Å. At a charge of +2, with one unpaired electron and 62% of the atoms' spin on one N, it has 1 O at 1.34 Å, where O had 2 Ta at 1.86 to 2.04 Å and 1 Li at 2.14 Å (of which 1 Li is now 2.75 Å away and 2 Ta are now 2.11 to 2.40 Å away), and lies 0.8 Å off the site, and one O atom has moved 0.9 Å towards the defect's site. At a charge of +3, it has 1 O at 1.24 Å, where O had 2 Ta at 1.86 to 2.04 Å and 1 Li at 2.14 Å (of which 1 Li is now 2.93 Å away and 2 Ta are now 2.24 to 2.45 Å away), and lies 0.8 Å off the site, and one O atom has moved 1.0 Å towards the defect's site.", "At a charge of +3, HSE06 leaves a force of 0.9 eV/Å, net of any in the perfect cell, on an atom, so that state might gain up to some tenths of an eV by relaxing.", "The remaining notes are on the crystal's structure and ground state.", "The crystal's relaxation moved far from the starting structure."], "on_the_method": {"known_error": "Only two deep acceptors' levels were checked, which were 0.06 and 0.13 eV deeper than measured."}}, "run_times": {"this_property": ["Our DFT code, r²SCAN single point (24 atoms, 36 k-points): 11 s on 4 vCPUs (AMD EPYC).", "Our DFT code, HSE06 single point with band energies (24 atoms, 24 k-points, bands at 3 k-points): 90 s on 16 vCPUs (AMD EPYC).", "Our DFT code, r²SCAN single point with band energies (24 atoms, 90 k-points, bands at 4 k-points): 9 s on 16 vCPUs (AMD EPYC).", "Our DFT code, r²SCAN DFPT Γ-point phonons, permittivity and Born charges with their ground state (24 atoms, 36 k-points, further k-points of its own for the field's response): 46 s on 16 vCPUs (AMD EPYC).", "pydefect, finite-size charge corrections, 22 runs: 2 to 4 s each on 4 vCPUs, summing to 47 s.", "Its runs, timed or not, include those on the perfect crystal, and the semilocal search for the defect's structures."]}}